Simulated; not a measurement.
{"formula": "Sn2TeSe6", "space_group": "C2/m", "property": "point defect", "of": {"defect": "interstitial Sn"}, "method": {"name": "HSE06 supercell at one k-point, with the atoms held where r²SCAN+rVV10 left them after a search in PBEsol, and corrected for its size", "program": "VASP 6.6.1, with our DFT code for the band gap and the permittivities, and pydefect 0.10.1 for the correction"}, "notes": ["Charges from +4 to 0 were calculated, in a supercell of 54 atoms whose images lie 11.6 Å apart. There, at one mean-value k-point, away from Γ, VASP relaxed 18 defect structures with PBEsol, and then, with r²SCAN+rVV10, the best at each charge that the defect held. A relaxation stops, often at its first step in the second functional, once it is predicted to gain under 4 meV more in the first or 8 meV in the second, and that gain is counted. One that runs out of steps may have up to 50 meV left. The size correction (after Kumagai and Oba) uses a static permittivity of 9 to 66 by axis.", "Only its likeliest places were calculated, so a lower one may have been missed. Only the nearest neighbours are listed, so longer bonds may be left out.", "A shallow level's depth isn't the hybrid's own, since the model takes its mass and permittivity from the study in r²SCAN."], "caution": "Some of these results are doubtful; see the notes after them.", "values": {"host_band_gap_eV": 0.59, "stable_charges": null, "transition_levels": [{"charges": "+2/+1", "above_valence_band_eV": 0.57, "below_conduction_band_eV": 0.03, "kind": "shallow donor"}, {"charges": "+1/0", "above_valence_band_eV": 0.59, "below_conduction_band_eV": 0.0, "kind": "shallow donor"}]}, "structure": {"cell": {"a": 16.674, "b": 3.864, "c": 7.734, "beta": 103.06}, "sites": [["Sn", "4i", 0.3327, 0, 0.6649], ["Te", "2a", 0, 0, 0], ["Se", "4i", 0.1725, 0, 0.0898], ["Se", "4i", 0.166, 0, 0.5824], ["Se", "4i", 0.5002, 0, 0.7376]], "relaxed_in": "r²SCAN+rVV10", "starting_structure": "a calculated one from the Alexandria database"}, "ground_state": {"method": "r²SCAN+rVV10", "program": "our DFT code", "energy_above_hull_meV_per_atom": 8, "magnetic_order": "none"}, "notes_on_the_results": {"notes": ["VASP then ran HSE06 on two of the defect's structures and on the perfect cell, with the atoms held. Those are the states that were stable in r²SCAN or might become so, and the hybrid hasn't tested any other charge. The valence-band top is the perfect cell's highest level, moved by r²SCAN's step from its k-point to the true top, and the gap of 0.6 eV is HSE06's by our DFT code. These values leave out spin–orbit coupling, which hardly changes the ground state's gap.", "The study in r²SCAN has these doubts. A separate search, for the crystal's doping limits, found this defect lower, with a formation energy at the valence-band top of 0.07 eV at a charge of +4. So which charges are stable isn't settled, nor is any level or energy that this undercuts. The hybrid ran only on its structures, so a level beside a charge of +4 isn't settled here either.", "As the Fermi level rises through the gap, the defect's charge seems to go from +2 to +1, then 0. (+2/+1) is shallow: no deeper state of its electron was found, and a hydrogen-like model with a calculated band mass of 0.36 free-electron masses binds it by roughly 0.026 eV. (+1/0) is shallow: no deeper state of its electron was found, and a hydrogen-like model with a calculated band mass of 0.36 free-electron masses binds it by under 0.01 eV. No negative state was found to be stable in the gap.", "Counting from the valence-band top, the study from r²SCAN+rVV10's energies, in the same gap, has (+2/+1) shallow, about 0.026 eV from the conduction-band bottom by a hydrogen-like model; (+1/0) shallow, under 0.01 eV from the conduction-band bottom by a hydrogen-like model.", "At a charge of +2, it has 6 Se at 2.77 to 2.82 Å.", "In HSE06 some of the charge is in a band at a charge of +1, so that state is left out.", "No run was made at a negative charge, since the search stops where PBEsol shows no level of the defect's own for more electrons, so such a state isn't ruled out. Not every starting structure settled in the search for a distortion that traps an electron at a charge of +4, so a lower state at a charge of +3 may have been missed.", "These further numbers aren't settled. A state at a charge of +1 isn't counted, since some of the charge is in a band. If it is counted, then by HSE06's own states, at +2 and +1, (+2/+1) lies 0.36 eV inside the conduction band. The energy of so spread an electron depends on the cell. At its one k-point, the perfect crystal's lowest empty level lies 0.48 eV above the conduction-band bottom, and the electron gains up to 0.09 eV by exchange with itself.", "The remaining notes are on the crystal's structure and ground state.", "In r²SCAN+rVV10, a gap as narrow as this crystal's is often half the real one, or less."], "on_the_method": {"known_error": "This sort of defect wasn't checked systematically, but donors' levels deeper than 0.1 eV were 0.3 eV from measured ones on average, and anion vacancies' 0.5 eV."}}, "run_times": {"this_property": ["Our DFT code, r²SCAN single point, 2 runs (9 atoms): 8 s (36 k-points) and 15 s (160 k-points) on 4 vCPUs (AMD EPYC).", "Our DFT code, r²SCAN single point with band energies (9 atoms, 96 k-points, bands at 170 k-points): 19 s on 16 vCPUs (AMD EPYC).", "Our DFT code, r²SCAN single point with band energies (9 atoms, 96 k-points, bands at 53 k-points): 19 s on 4 vCPUs (AMD EPYC).", "Our DFT code, HSE06 single point with band energies (9 atoms, 80 k-points, bands at 6 k-points): 4.0 min on 16 vCPUs (Intel Xeon).", "Our DFT code, r²SCAN single point with band energies (9 atoms, 96 k-points, bands at 4 k-points): 20 s on 4 vCPUs (Intel Xeon).", "Our DFT code, r²SCAN DFPT Γ-point phonons, permittivity and Born charges with their ground state (9 atoms, 96 k-points, 288-point k-mesh for the density and further k-points of its own for the field's response): 4.3 min on 16 vCPUs (Intel Xeon).", "pydefect, finite-size charge corrections, 17 runs: 2 to 4 s each on 4 vCPUs, summing to 42 s.", "Its runs, timed or not, include those on the perfect crystal, and the semilocal search for the defect's structures."]}}